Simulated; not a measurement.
{"series": "Capture at the (+3/+2) level of Os on a cation's site, in several hosts", "what_changes": "the host", "about": "These values are gathered from the members' own records, and the series may have further members that aren't given here. A pair of members is compared in the methods that have both. The methods disagree on it if two put it in opposite orders, each by more than any stated margin, and it's otherwise too close to tell if one is within that margin. Signs are counted likewise. A percentage is null where the mean size is within the margin. Agreement between methods doesn't show that they're right.", "quantities": [{"quantity": "the level above the valence band, in eV", "methods_and_checks": ["DFT, in supercells of 120 to 224 sites, with the screened hybrid HSE06, r²SCAN with 1/ε∞ of exact exchange (DD-r²SCAN), the middle-range hybrid HISS and plain r²SCAN. Each has its own band edges and its own curves, along the line between the two charges' minima. A small v is a vacancy. HSE06's levels passed their lab check, missing 55 measured ones, mostly in Si, Ge and GaN, by 0.13 eV on average (10% of the gap), while HISS's and r²SCAN's failed it. HSE06's differences within a host missed by 0.14 eV, nearly their own mean size, its only three in oxides were about 0.4 eV too shallow, and no gate oxide or silicon nitride was checked."], "members": [{"member": "Os_Zn in wurtzite ZnO", "HSE06": 0.98, "DD-r²SCAN": 1.38, "HISS": 1.3, "r²SCAN": 0.28}, {"member": "Os_Sn in rutile SnO₂", "note": "Its own record has further notes. It's outside the gap in r²SCAN.", "HSE06": 0.11, "DD-r²SCAN": 0.57, "HISS": 0.39, "r²SCAN": -0.4}, {"member": "Os_Ga in crystalline InGaZnO₄, with Ga and Zn ordered in rows", "note": "Its own record has further notes.", "HSE06": 1.07, "DD-r²SCAN": 1.58, "HISS": 1.4, "r²SCAN": 0.39}, {"member": "Os_Ga in wurtzite GaN", "HSE06": 0.39, "DD-r²SCAN": 0.65, "HISS": 0.57, "r²SCAN": 0.06}, {"member": "Os_Ti in tetragonal SrTiO₃", "note": "Its own record has further notes.", "HSE06": 1.06, "DD-r²SCAN": 1.16, "HISS": 1.16, "r²SCAN": 0.68}, {"member": "Os_Ti in rutile TiO₂", "note": "Its own record has further notes.", "HSE06": 1.19, "DD-r²SCAN": 1.2, "r²SCAN": 0.77}, {"member": "Os_Zr in monoclinic ZrO₂", "note": "Its own record has further notes.", "HSE06": 0.68, "DD-r²SCAN": 0.88, "HISS": 0.82, "r²SCAN": 0.22}, {"member": "Os_Al in wurtzite AlN", "HSE06": 0.51, "DD-r²SCAN": 0.97, "HISS": 0.76, "r²SCAN": 0.15}, {"member": "Os_Hf in monoclinic HfO₂", "note": "Its own record has further notes.", "HSE06": 0.45, "DD-r²SCAN": 0.69, "HISS": 0.59, "r²SCAN": 0.01}, {"member": "Os_Mg in rock-salt MgO", "note": "Its own record has further notes.", "HSE06": 1.44, "DD-r²SCAN": 2.4, "HISS": 1.86, "r²SCAN": 0.82}, {"member": "Os_Al in α-Al₂O₃", "note": "It's outside the gap in r²SCAN.", "DD-r²SCAN": 0.72, "HISS": 0.35, "r²SCAN": -0.29}]}, {"quantity": "the mean of the two charges' relaxation energies, in eV", "methods_and_checks": ["DFT, in supercells of 120 to 224 sites, with the screened hybrid HSE06, r²SCAN with 1/ε∞ of exact exchange (DD-r²SCAN), the middle-range hybrid HISS and plain r²SCAN. Each has its own band edges and its own curves, along the line between the two charges' minima. A small v is a vacancy. These missed their lab check: 20 in HSE06, mostly in GaN, were too large by 0.17 eV on average (53% of their mean), as an offset and not a factor, though changes within a host were good to 28%."], "members": [{"member": "Os_Zn in wurtzite ZnO", "HSE06": 0.85, "DD-r²SCAN": 0.89, "HISS": 0.95, "r²SCAN": 0.71}, {"member": "Os_Sn in rutile SnO₂", "note": "Its own record has further notes.", "HSE06": 0.74, "DD-r²SCAN": 0.79, "HISS": 0.84}, {"member": "Os_Ga in crystalline InGaZnO₄, with Ga and Zn ordered in rows", "note": "Its own record has further notes.", "HSE06": 0.94, "DD-r²SCAN": 0.99, "HISS": 1.03, "r²SCAN": 0.83}, {"member": "Os_Ga in wurtzite GaN", "HSE06": 0.54, "HISS": 0.62, "r²SCAN": 0.47}, {"member": "Os_Ti in tetragonal SrTiO₃", "note": "Its own record has further notes.", "HSE06": 0.84, "DD-r²SCAN": 0.83, "HISS": 0.93, "r²SCAN": 0.7}, {"member": "Os_Ti in rutile TiO₂", "note": "Its own record has further notes.", "HSE06": 0.77, "DD-r²SCAN": 0.74, "HISS": 0.86, "r²SCAN": 0.63}, {"member": "Os_Zr in monoclinic ZrO₂", "note": "Its own record has further notes.", "HSE06": 0.87, "DD-r²SCAN": 0.88, "HISS": 0.97, "r²SCAN": 0.71}, {"member": "Os_Al in wurtzite AlN", "HSE06": 0.69, "DD-r²SCAN": 0.73, "HISS": 0.77, "r²SCAN": 0.63}, {"member": "Os_Hf in monoclinic HfO₂", "note": "Its own record has further notes. r²SCAN's rests on an extended curve.", "HSE06": 0.85, "DD-r²SCAN": 0.88, "HISS": 0.95, "r²SCAN": 0.7}, {"member": "Os_Mg in rock-salt MgO", "note": "Its own record has further notes.", "HSE06": 1.12, "DD-r²SCAN": 1.2, "HISS": 1.21, "r²SCAN": 1.06}, {"member": "Os_Al in α-Al₂O₃", "note": "r²SCAN's rests on an extended curve.", "HSE06": 1.03, "DD-r²SCAN": 1.16, "HISS": 1.17, "r²SCAN": 0.87}]}, {"quantity": "the classical barrier to capturing an electron, in eV, where the level is in the gap and the curves give one under 2.5", "methods_and_checks": ["DFT, in supercells of 120 to 224 sites, with the screened hybrid HSE06, r²SCAN with 1/ε∞ of exact exchange (DD-r²SCAN), the middle-range hybrid HISS and plain r²SCAN. Each has its own band edges and its own curves, along the line between the two charges' minima. A small v is a vacancy. These missed their lab check: half of 16 in HSE06 were 0.12 to 2.3 eV where the measured activation energy is under 0.09, so a high one doesn't show that the real capture is slow."], "members": [{"member": "Os_Zn in wurtzite ZnO", "note": "DD-r²SCAN's and r²SCAN's rest on an extended curve.", "r²SCAN": 0.02}, {"member": "Os_Sn in rutile SnO₂", "note": "Its own record has further notes."}, {"member": "Os_Ga in crystalline InGaZnO₄, with Ga and Zn ordered in rows", "note": "Its own record has further notes. HSE06's, DD-r²SCAN's, HISS's and r²SCAN's rest on an extended curve.", "r²SCAN": 0.09}, {"member": "Os_Ga in wurtzite GaN", "note": "HSE06's is over 2.5. r²SCAN's rests on an extended curve."}, {"member": "Os_Ti in tetragonal SrTiO₃", "note": "Its own record has further notes. HSE06's, DD-r²SCAN's, HISS's and r²SCAN's rest on an extended curve."}, {"member": "Os_Ti in rutile TiO₂", "note": "Its own record has further notes. HSE06's, DD-r²SCAN's, HISS's and r²SCAN's rest on an extended curve."}, {"member": "Os_Zr in monoclinic ZrO₂", "note": "Its own record has further notes. HSE06's is over 2.5."}, {"member": "Os_Al in wurtzite AlN", "note": "HSE06's is over 2.5."}, {"member": "Os_Hf in monoclinic HfO₂", "note": "Its own record has further notes. HSE06's is over 2.5."}, {"member": "Os_Mg in rock-salt MgO", "note": "Its own record has further notes. HSE06's is over 2.5."}, {"member": "Os_Al in α-Al₂O₃", "note": "HSE06's is over 2.5."}]}, {"quantity": "the classical barrier to capturing a hole, in eV, where the level is in the gap and the curves give one under 2.5", "methods_and_checks": ["DFT, in supercells of 120 to 224 sites, with the screened hybrid HSE06, r²SCAN with 1/ε∞ of exact exchange (DD-r²SCAN), the middle-range hybrid HISS and plain r²SCAN. Each has its own band edges and its own curves, along the line between the two charges' minima. A small v is a vacancy. These missed their lab check: half of 16 in HSE06 were 0.12 to 2.3 eV where the measured activation energy is under 0.09, so a high one doesn't show that the real capture is slow."], "members": [{"member": "Os_Zn in wurtzite ZnO", "note": "HSE06's, DD-r²SCAN's and HISS's rest on an extended curve.", "HSE06": 0.01, "DD-r²SCAN": 0.08, "HISS": 0.04, "r²SCAN": 0.07}, {"member": "Os_Sn in rutile SnO₂", "note": "Its own record has further notes.", "DD-r²SCAN": 0.01, "HISS": 0.06}, {"member": "Os_Ga in crystalline InGaZnO₄, with Ga and Zn ordered in rows", "note": "Its own record has further notes.", "HSE06": 0.0, "HISS": 0.04, "r²SCAN": 0.06}, {"member": "Os_Ga in wurtzite GaN", "HSE06": 0.01, "DD-r²SCAN": 0.0, "HISS": 0.0, "r²SCAN": 0.09}, {"member": "Os_Ti in tetragonal SrTiO₃", "note": "Its own record has further notes. HSE06's, DD-r²SCAN's and HISS's rest on an extended curve.", "HSE06": 0.02, "DD-r²SCAN": 0.04, "HISS": 0.02, "r²SCAN": 0.0}, {"member": "Os_Ti in rutile TiO₂", "note": "Its own record has further notes. r²SCAN's rests on an extended curve.", "HSE06": 0.05, "DD-r²SCAN": 0.07, "HISS": 0.05, "r²SCAN": 0.01}, {"member": "Os_Zr in monoclinic ZrO₂", "note": "Its own record has further notes.", "HSE06": 0.01, "DD-r²SCAN": 0.0, "HISS": 0.0, "r²SCAN": 0.08}, {"member": "Os_Al in wurtzite AlN", "HSE06": 0.01, "DD-r²SCAN": 0.02, "HISS": 0.0, "r²SCAN": 0.09}, {"member": "Os_Hf in monoclinic HfO₂", "note": "Its own record has further notes.", "HSE06": 0.04, "DD-r²SCAN": 0.01, "HISS": 0.03}, {"member": "Os_Mg in rock-salt MgO", "note": "Its own record has further notes.", "HSE06": 0.02, "HISS": 0.09, "r²SCAN": 0.01}, {"member": "Os_Al in α-Al₂O₃", "DD-r²SCAN": 0.04}]}]}